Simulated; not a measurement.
{"formula": "SrNiPdIn5", "space_group": "Imm2", "property": "relaxed structure and formation energy", "method": {"name": "r²SCAN", "program": "dft", "known_error": "On alloys and other crystals with few anions or none in our tests, it missed measured formation enthalpies by 0.05 eV per atom and volumes by 1.5% on average. Its competing phases and elements may have used any of our builds. Put on one zero, their energies agreed within 0.13 meV per atom in nine of ten, but about one magnetic run in fifty ended in another state."}, "notes": ["A learned potential took the relaxation's first steps, and DFT finished it. No distortion of lower symmetry was looked for, except any that an order of spins or orbitals brings, so the crystal may be unstable against one.", "The hull is built from a list of measured and predicted phases of these elements, in the same method. Most of those were relaxed by a learned potential and then loosely by DFT, which in a few left the potential's cell as it was.", "In our tests the cohesive energies of 22 transition metals missed by 0.4 eV per atom on average, and a compound carries its elements' errors in proportion.", "The states at the Fermi level are averaged over about 0.1 eV.", "A label such as In1 counts that element's sites, in the structure's order.", "Our list of phases has no other structure of this formula, so none was compared."], "values": {"formation_energy_eV_per_atom": -0.443, "energy_above_hull_meV_per_atom": 33, "cohesive_energy_eV_per_atom": 3.26, "band_gap_eV": 0.0, "states_at_fermi_level_per_eV_per_atom": 0.29, "unenhanced_sommerfeld_coefficient_mJ_per_K2_per_mol_of_atoms": 0.69, "density_g_per_cm3": 7.5, "volume_Å3_per_atom": 22.88, "magnetic_order": "none", "dimensions_of_bonding": 3, "is_polar": true, "nearest_neighbours_Å": {"Ni–In": 2.5, "Pd–In": 2.61, "Sr–Pd": 3.54}, "neighbours": {"Sr": "2 Pd at 3.54 Å, 2 Ni at 3.58 Å and 14 In at 3.59 to 4.04 Å", "Ni": "7 In (1 at 2.50, 2 at 2.60 and 4 at 2.77 Å) and 2 Sr at 3.58 Å", "Pd": "7 In (1 at 2.61, 2 at 2.67 and 4 at 2.85 Å) and 2 Sr at 3.54 Å", "In1": "1 Ni at 2.50 Å, 1 Pd at 2.61 Å (Ni–In–Pd 180°), 8 In (4 at 3.10 and 4 at 3.19 Å) and 2 Sr at 3.91 Å", "In2": "1 Pd at 2.67 Å, 2 Ni at 2.77 Å, 6 In at 2.97 to 3.34 Å and 3 Sr (2 at 3.66 and 1 at 3.99 Å)", "In3": "1 Ni at 2.60 Å, 2 Pd at 2.85 Å, 6 In (2 at 3.09, 3 at 3.19 and 1 at 3.34 Å) and 3 Sr (2 at 3.59 and 1 at 4.04 Å)"}, "lowest_mixture_of_other_formulas": [{"formula": "SrIn2", "space_group": "P6_3/mmc", "share_of_atoms": 0.375, "formation_energy_eV_per_atom": -0.621, "structure_is_from": "the Materials Project"}, {"formula": "Ni2In3", "space_group": "P-3m1", "share_of_atoms": 0.312, "formation_energy_eV_per_atom": -0.223, "structure_is_from": "the Materials Project"}, {"formula": "Pd2In3", "space_group": "P-3m1", "share_of_atoms": 0.312, "formation_energy_eV_per_atom": -0.556, "structure_is_from": "the Materials Project"}], "energy_above_that_mixture_meV_per_atom": 33}, "structure": {"cell": {"a": 4.354, "b": 7.823, "c": 10.748}, "sites": [["Sr", "2a", 0, 0, 0], ["Ni", "2b", 0, 0.5, 0.2354], ["Pd", "2b", 0, 0.5, 0.76], ["In", "2b", 0, 0.5, 0.0031], ["In", "4d", 0, 0.1898, 0.6557], ["In", "4d", 0, 0.2039, 0.345]], "relaxed_in": "r²SCAN", "before_relaxation": {"source": "a calculated one from the Open Quantum Materials Database", "space_group": "Imm2", "cell": {"a": 4.374, "b": 7.967, "c": 10.747}, "sites": [["Sr", "2a", 0, 0, 0], ["Ni", "2b", 0, 0.5, 0.2411], ["Pd", "2b", 0, 0.5, 0.7594], ["In", "2b", 0, 0.5, 0.0056], ["In", "4d", 0, 0.1903, 0.6575], ["In", "4d", 0, 0.2032, 0.3479]]}}, "notes_on_the_results": {"notes": ["The formation energy is relative to fcc Sr (ferromagnetic in r²SCAN, unlike the real metal; the moments lower that metal by about 8 meV per Sr atom), ferromagnetic fcc Ni, fcc Pd (ferromagnetic in r²SCAN, unlike the real metal; the moments lower that metal by about 10 meV per Pd atom) and tetragonal In.", "No lower state came from starting with parallel or opposed spins."]}, "run_times": {"relaxation_and_ground_state": ["The learned potential PET-OMat, first guess at the structure, which DFT may not use (8 atoms): 12 s on 4 vCPUs (AMD EPYC).", "r²SCAN single point, 6 runs (8 atoms): from 14 s (72 k-points, spin-polarised) to 36 s (540 k-points) on 4 vCPUs (AMD EPYC), summing to 2.2 min.", "r²SCAN single point, 3 runs (16 atoms, spin-polarised, light settings): from 17 s (96 k-points) to 28 s (128 k-points) on 16 vCPUs (AMD EPYC), summing to 68 s.", "r²SCAN relaxation (8 atoms, 288 k-points, 5 steps): 18 s on 16 vCPUs (AMD EPYC).", "r²SCAN single point with band energies (8 atoms, 288 k-points, bands at 193 k-points): 23 s on 16 vCPUs (AMD EPYC).", "Together these used 39 vCPU-minutes."]}}